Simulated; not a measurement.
{"formula": "Sr2LaIr9", "space_group": "R-3m", "property": "electric field gradients and quadrupole couplings", "method": {"name": "r²SCAN", "program": "dft", "known_error": "These runs use's own PAW data, which differ from the ground state's."}, "notes": ["The gradients are for atoms at rest. Vzz is the tensor's principal value of largest size. A coupling is the size of eQVzz/h, for the isotope's tabulated quadrupole moment Q (Stone, IAEA, INDC(NDS)-0833, 2021). A site's number counts its element's sites in the structure's order.", "Spin–orbit coupling is left out, which can move the gradients at and beside Ir. In our tests it moved some heavy elements' by next to nothing, and Bi's in Bi₂Se₃ by over half."], "caution": "Some of these results are doubtful; see the notes after them.", "structure": {"cell": {"a": 5.408, "c": 26.387}, "sites": [["Sr", "6c", 0, 0, 0.1421], ["La", "3a", 0, 0, 0], ["Ir", "3b", 0, 0, 0.5], ["Ir", "6c", 0, 0, 0.3306], ["Ir", "18h", 0.1622, 0.8378, 0.4127]], "relaxed_in": "r²SCAN", "starting_structure": "a calculated one from the Alexandria database"}, "values": {"sites": {"Sr": {"Vzz_1e21_V_per_m2": 0.39, "asymmetry": 0.0, "isotope": "87Sr", "quadrupole_coupling_size_MHz": 2.84, "highest_NQR_line_MHz": 0.473}, "La": {"Vzz_1e21_V_per_m2": 13.5, "asymmetry": 0.0, "isotope": "139La", "quadrupole_coupling_size_MHz": 67.1, "highest_NQR_line_MHz": 14.4}, "Ir1": {"Vzz_1e21_V_per_m2": -20.5, "asymmetry": 0.0, "Vzz_axis": "along c", "isotope": "191Ir", "quadrupole_coupling_size_MHz": 404, "highest_NQR_line_MHz": 202}, "Ir2": {"Vzz_1e21_V_per_m2": -21.1, "asymmetry": 0.0, "Vzz_axis": "along c", "isotope": "191Ir", "quadrupole_coupling_size_MHz": 416, "highest_NQR_line_MHz": 208}, "Ir3": {"Vzz_1e21_V_per_m2": -16.4, "asymmetry": 0.2, "Vzz_axis": "at 31° to its shortest bond (to Ir)", "isotope": "191Ir", "quadrupole_coupling_size_MHz": 323, "highest_NQR_line_MHz": 163}}}, "ground_state": {"method": "r²SCAN", "program": "dft", "energy_above_hull_meV_per_atom": 50, "magnetic_order": "none"}, "notes_on_the_results": {"notes": ["By Löwdin's projections in the DFT code, Ir1's d orbitals hold 7.99 electrons, and dxy + dx²−y² − (dxz + dyz)/2 − dz² is +0.31, with z along the axis of Vzz; Ir2's d orbitals hold 7.90 electrons, and dxy + dx²−y² − (dxz + dyz)/2 − dz² is +0.31, with z along the axis of Vzz; Ir3's d orbitals hold 7.92 electrons, and dxy + dx²−y² − (dxz + dyz)/2 − dz² is +0.28, with z along the axis of Vzz. These counts move charge from anions to cations, so they compare only between sites with like neighbours, and to about 0.03 electron. A positive imbalance makes Vzz more positive, but uneven p orbitals, which aren't counted, often outweigh it.", "The gradient at Ir1, Ir2 and Ir3 is less sure than the known error says.", "At Sr and La, a coarser mesh of k-points may change the gradient by up to a quarter, or by 0.04 × 10²¹ V/m² where it is small.", "The remaining notes are on the crystal's structure and ground state.", "Spin–orbit coupling takes the ground state's density of states at the Fermi level from 0.80 to 0.97 per eV per atom. So large a change may come from a sharp peak, and is then unreliable."]}, "run_times": {"this_property": ["r²SCAN single point with electric field gradients (12 atoms, 864 k-points): 65 s on 4 vCPUs (Intel Xeon).", "r²SCAN single point with electric field gradients on a coarser k-mesh as a check (12 atoms, 500 k-points): 19 s on 4 vCPUs (Intel Xeon).", "r²SCAN single point (12 atoms, 500 k-points): 40 s on 4 vCPUs (AMD EPYC).", "Together these used 8.3 vCPU-minutes."]}}